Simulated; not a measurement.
{"formula": "Pd2InSb", "space_group": "P2_1/c", "property": "relaxed structure and formation energy", "method": {"name": "r²SCAN", "program": "dft", "known_error": "On compounds other than oxides and halides in our tests, it missed measured formation enthalpies by 0.06 eV per atom and volumes by 1.6% on average. Its competing phases and elements may have used any of our builds. Put on one zero, their energies agreed within 0.13 meV per atom in nine of ten, but about one magnetic run in fifty ended in another state."}, "notes": ["A learned potential took the relaxation's first steps, and DFT finished it. No distortion of lower symmetry was looked for, except any that an order of spins or orbitals brings, so the crystal may be unstable against one.", "The values with spin–orbit coupling rest on a further run, with no atom moved. All the others leave it out.", "The hull is built from a list of measured and predicted phases of these elements, in the same method. Most of those were relaxed by a learned potential and then loosely by DFT, which in a few left the potential's cell as it was.", "In our tests the cohesive energies of 22 transition metals missed by 0.4 eV per atom on average, and a compound carries its elements' errors in proportion.", "The states at the Fermi level are averaged over about 0.1 eV.", "A label such as Pd1 counts that element's sites, in the structure's order.", "The formation energy is relative to fcc Pd (ferromagnetic in r²SCAN, unlike the real metal; the moments lower that metal by about 10 meV per Pd atom), tetragonal In and rhombohedral Sb.", "Our list of phases has no other structure of this formula, so none was compared."], "structure": {"cell": {"a": 7.891, "b": 6.453, "c": 6.148, "beta": 90.16}, "sites": [["Pd", "4e", 0.1131, 0.1936, 0.4904], ["Pd", "4e", 0.3692, 0.6878, 0.0089], ["In", "4e", 0.3771, 0.1029, 0.1956], ["Sb", "4e", 0.1346, 0.5809, 0.3094]], "relaxed_in": "r²SCAN", "before_relaxation": {"source": "a calculated one from the Alexandria database", "space_group": "P2_1/c", "cell": {"a": 8.079, "b": 6.49, "c": 6.111, "beta": 90.03}, "sites": [["Pd", "4e", 0.1119, 0.193, 0.4893], ["Pd", "4e", 0.3688, 0.6872, 0.0105], ["In", "4e", 0.3767, 0.1068, 0.1937], ["Sb", "4e", 0.134, 0.5843, 0.3109]]}}, "values": {"formation_energy_eV_per_atom": -0.506, "energy_above_hull_meV_per_atom": 6, "cohesive_energy_eV_per_atom": 3.79, "band_gap_eV": 0.0, "states_at_fermi_level_per_eV_per_atom": 0.25, "unenhanced_sommerfeld_coefficient_mJ_per_K2_per_mol_of_atoms": 0.59, "density_g_per_cm3": 9.53, "volume_Å3_per_atom": 19.57, "magnetic_order": "none", "formation_energy_with_spin_orbit_eV_per_atom": -0.5, "band_gap_with_spin_orbit_eV": 0.0, "states_at_fermi_level_with_spin_orbit_per_eV_per_atom": 0.25, "dimensions_of_bonding": 3, "is_polar": false, "nearest_neighbours_Å": {"Pd–Sb": 2.65, "Pd–In": 2.69}, "neighbours": {"Pd1": "4 Sb at 2.65 to 2.78 Å, 2 In at 2.76 and 2.83 Å and 4 Pd (1 at 3.07, 2 at 3.16 and 1 at 3.19 Å)", "Pd2": "2 Sb at 2.67 and 2.71 Å, 4 In at 2.69 to 2.92 Å and 4 Pd (2 at 3.18 and 2 at 3.19 Å)", "In": "6 Pd at 2.69 to 2.92 Å, 1 Sb at 3.27 Å and 1 In at 3.37 Å", "Sb": "6 Pd at 2.65 to 2.78 Å and 1 In at 3.27 Å"}, "shortest_distances_of_other_pairs_Å": {"Sb–Sb": 3.33}, "lowest_mixture_of_other_formulas": [{"formula": "Pd3InSb2", "space_group": "Cmcm", "share_of_atoms": 0.75, "formation_energy_eV_per_atom": -0.491, "structure_is_from": "Alexandria"}, {"formula": "Pd13In9", "space_group": "P-3m1", "share_of_atoms": 0.131, "formation_energy_eV_per_atom": -0.588, "structure_is_by_analogy": true}, {"formula": "Pd2In3", "space_group": "P-3m1", "share_of_atoms": 0.119, "formation_energy_eV_per_atom": -0.556, "structure_is_from": "the Materials Project"}], "energy_above_that_mixture_meV_per_atom": 6}, "notes_on_the_results": {"notes": ["The relaxed crystal is itself among the listed phases, one from Alexandria.", "No lower state came from starting with parallel spins.", "Its electrons could fill whole bands, but these overlap the next by at least 1.36 eV."]}, "run_times": {"relaxation_and_ground_state": ["The learned potential PET-MAD, first guess at the structure, which DFT may not use (16 atoms): 14 s on 4 vCPUs (Intel Xeon).", "r²SCAN single point, 2 runs (16 atoms): 12 s (96 k-points, light settings) and 30 s (36 k-points, spin-polarised) on 4 vCPUs (AMD EPYC).", "r²SCAN single point, 3 runs (16 atoms): from 13 s (96 k-points, spin-polarised, light settings) to 19 s (280 k-points) on 16 vCPUs (AMD EPYC), summing to 45 s.", "r²SCAN relaxation, 2 runs (16 atoms): 15 s (120 k-points, 6 steps) and 38 s (280 k-points, 5 steps) on 16 vCPUs (AMD EPYC).", "r²SCAN single point with band energies (16 atoms, 150 k-points, bands at 228 k-points): 29 s on 16 vCPUs (AMD EPYC).", "r²SCAN single point with density of states (16 atoms, 64 k-points, 512-point k-mesh for the density of states): 16 s on 16 vCPUs (AMD EPYC).", "r²SCAN+SOC single point with density of states (16 atoms, 64 k-points, 512-point k-mesh for the density of states): 81 s on 16 vCPUs (AMD EPYC).", "Together these used 63 vCPU-minutes."]}}